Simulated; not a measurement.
{"formula": "VSbO2", "space_group": "C2/m", "property": "magnetocrystalline anisotropy and orbital moments", "method": {"name": "r²SCAN with spin–orbit coupling, by second variation with a local stand-in for r²SCAN's exchange–correlation kernel in the spins' response", "program": "dft", "known_error": "On 20 ferromagnetic metals in our tests, given their measured structures and orders, it had the measured easy direction for 15 and the anisotropy constant within a factor of two for 10, but another order can reverse its sign."}, "notes": ["These values belong to the calculated collinear order, which may well not be the real one, and another order would have others.", "The finest k-mesh has 5,760 points, with 44 empty bands and a smearing of 0.1 eV.", "The remaining notes are on the crystal's structure and ground state.", "r²SCAN+U can choose the wrong magnetic order, or give one to a crystal that really has none.", "With a U, an order of the d orbitals can distort a crystal far more than it really does."], "caution": "The crystal's structure or ground state is in some doubt; see the notes after the results.", "values": {"anisotropy_constant_MJ_per_m3": null}, "structure": {"cell": {"a": 5.568, "b": 3.063, "c": 6.753, "beta": 106.02}, "sites": [["V", "2a", 0, 0, 0], ["Sb", "2d", 0, 0.5, 0.5], ["O", "4i", 0.3868, 0, 0.1541]], "relaxed_in": "r²SCAN+U (U = 1 eV on V)", "starting_structure": "a calculated one from the Alexandria database"}, "ground_state": {"method": "r²SCAN+U", "program": "dft", "energy_above_hull_meV_per_atom": 183, "magnetic_order": "ferromagnetic", "kind_of_order_is_decided_in_this_method": false}, "notes_on_the_results": {"notes": ["None of the figures below is given as a value, since it is an oxide or a halide that comes out as a metal, which is often false and then spoils the anisotropy.", "Spin–orbit coupling is added to the collinear state by second variation. In r²SCAN the spin moments within atomic spheres are V 1.69 μB. This calculation leaves out the U, so its moments and gap differ from the ground state's. The net spin moment gives μ₀M = 0.45 T.", "The easiest direction comes out as [1 0 −3]. Spins along b cost 0.0076 meV per magnetic atom more, and along [1 0 0.43], the hardest, 0.0659. The barrier between the first two is K = 0.0220 MJ/m³, to within about 0.0387 from the k-points and their smearing.", "Orbital moments within atomic spheres, in second variation, with the spins along [1 0 −3] and then along b, and positive where parallel to the atom's spin: V −0.041 and −0.042 μB.", "The remaining notes are on the crystal's structure and ground state.", "The crystal's relaxation began in space group R-3m with 4 atoms in the primitive cell, and didn't keep that symmetry.", "The magnetic order is undecided, since the lowest states are too close to rank with confidence.", "The crystal comes out as a metal with its U, which suits insulators: a U favours moments, and an order of charges or orbitals that would open a gap can be missed."]}, "run_times": {"this_property": ["r²SCAN single point with force-theorem magnetic anisotropy (4 atoms, 720 k-points, spin-polarised): 59 s on 4 vCPUs (AMD EPYC).", "r²SCAN single point with force-theorem magnetic anisotropy (4 atoms, 720 k-points, 5,760-point k-mesh for the non-self-consistent bands, spin-polarised): 57 s on 16 vCPUs (AMD EPYC).", "pymatgen, Ewald sums of magnetic dipoles: 1 s on 4 vCPUs (AMD EPYC).", "Together these used 19 vCPU-minutes."]}}